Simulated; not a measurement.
{"formula": "Cu3Ga3Te4Se2", "space_group": "Cc", "property": "refractive index and optical absorption", "method": {"name": "r²SCAN+rVV10 by independent particles, moved to HSE06's gap, without excitons, local fields, phonons or spin–orbit coupling", "program": "dft", "known_error": "In our tests on 54 crystals with direct gaps over 1.2 eV, it missed the refractive index measured below the gap by 3% on average, while Abbe numbers were about a quarter too high, and absorption near the edge was often only half the measured."}, "notes": ["The onsets share the error of HSE06's gap. In our tests on 80 compounds of Cu or Ag, HSE06 missed the measured gap by 0.35 eV on average, and was usually too narrow.", "The remaining notes are on the crystal's structure and ground state.", "r²SCAN+rVV10 puts Cu's and Ag's filled d levels too high, so such a compound's gap is typically 0.6 to 1.1 eV too narrow, and can close.", "With spin–orbit coupling a gap in r²SCAN+rVV10 is usually too narrow, so it needn't be nearer the real one than the gap without."], "caution": "Some of these results are doubtful; see the notes after them.", "structure": {"cell": {"a": 20.266, "b": 8.293, "c": 7.149, "beta": 90.26}, "sites": [["Cu", "4a", 0, 0.1137, 0], ["Cu", "4a", 0.1652, 0.3595, 0.1943], ["Cu", "4a", 0.3195, 0.1232, 0.3523], ["Ga", "4a", 0.1593, 0.1178, 0.674], ["Ga", "4a", 0.3293, 0.3744, 0.8457], ["Ga", "4a", 0.4973, 0.1343, 0.029], ["Te", "4a", 0.0397, 0.3639, 0.1823], ["Te", "4a", 0.2006, 0.3774, 0.852], ["Te", "4a", 0.3676, 0.1191, 0.0253], ["Te", "4a", 0.3738, 0.3661, 0.5049], ["Se", "4a", 0.038, 0.1164, 0.6791], ["Se", "4a", 0.2011, 0.1178, 0.3504]], "relaxed_in": "r²SCAN+rVV10", "starting_structure": "a calculated one from the Alexandria database"}, "values": {"refractive_index_at_long_wavelengths": 3.13, "electronic_permittivity": 9.82, "refractive_index_at_589_nm": 3.77, "refractive_index_at_589_nm_by_polarisation": {"at 17° from a": 3.71, "along b": 3.78, "at 16° from c": 3.83}, "birefringence_at_long_wavelengths": 0.016, "birefringence_at_589_nm": 0.118, "abbe_number": null, "onset_of_direct_absorption_at_1_per_μm_eV": 1.2, "onset_above_band_gap_eV": 0.08, "onset_of_direct_absorption_at_10_per_μm_eV": 2.17, "direct_absorption_at_589_nm_per_μm": 8.4, "efficiency_of_an_ideal_solar_cell_0.5_μm_thick_by_direct_absorption_percent": 30.1}, "ground_state": {"method": "r²SCAN+rVV10", "program": "dft", "energy_above_hull_meV_per_atom": 17, "magnetic_order": "none"}, "notes_on_the_results": {"notes": ["Every transition is moved up by 0.62 eV, which makes the least direct gap 1.12 eV, as in HSE06. That is also its band gap.", "The transition across r²SCAN+rVV10's least direct gap, at Γ, is allowed: its Kane energy 2|p|²/m is 1.57 eV, as a mean over polarisations. Another strong transition lies only 0.07 eV higher, and isn't counted.", "The polarisations' onsets lie close together: their spread, from where one reaches 1 per μm to where all do, is 0.07 eV.", "Up to 8 eV, the mean ε₂, smoothed, has peaks of 9.6 at 2.7 eV and 12 at 5.5 eV.", "Light of 589 nm lies above the direct gap, so the index there is the real part of a complex one, which we haven't tested and which can change fast with the wavelength. The mean index rises by 0.1375 from 656 to 486 nm, for an Abbe number of 20.2, which doesn't count, since the crystal absorbs at or near those wavelengths.", "Sunlight (AM1.5G) offers 43.8 mA/cm² above the band gap of 1.12 eV, of which a film 500 nm thick on a mirror, with no reflection at its front, absorbs 39.7. With only the radiative loss of a perfect absorber with that gap, a film's efficiency would be 30.1%. That is as uncertain as the absorption near the edge.", "The shift exceeds the gap that it corrects, so the strength of the absorption near the edge is uncertain.", "Spin–orbit coupling, which is left out, narrows the least direct gap by 0.20 eV, and may move the onsets by as much. The absorption at 589 nm could then be much stronger.", "The remaining notes are on the crystal's structure and ground state.", "The ground state's band edges weren't searched for again with spin–orbit coupling, so its gap with that may be too wide."]}, "run_times": {"this_property": ["HSE06 single point with band energies (24 atoms, 36 k-points, bands at 3 k-points): 1.7 min on 32 vCPUs (AMD EPYC).", "r²SCAN+rVV10 single point with independent-particle optics, 2 runs (24 atoms, 60 k-points): 91 s (1 k-point for the optics, 30 empty bands) and 49 min (109 empty bands) on 16 vCPUs (AMD EPYC).", "Together these used 14 vCPU-hours."]}}